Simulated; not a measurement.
{"formula": "La2PdInO6", "space_group": "P2_1/c", "property": "electric field gradients and quadrupole couplings", "method": {"name": "r²SCAN", "program": "dft", "known_error": "In our tests on 74 crystals, none a known magnet or with a U, 83 quadrupole couplings lay typically 10% from the measured ones, but small ones can be far off, and in four salts with nearly degenerate d orbitals Fe's Mössbauer splittings were mostly 1.6 to 3 times too large."}, "notes": ["The gradients are for atoms at rest. Vzz is the tensor's principal value of largest size. A coupling is the size of eQVzz/h, for the isotope's tabulated quadrupole moment Q (Stone, IAEA, INDC(NDS)-0833, 2021). A site's number counts its element's sites in the structure's order.", "Spin–orbit coupling is left out, which can move the gradients at and beside In. In our tests it moved some heavy elements' by next to nothing, and Bi's in Bi₂Se₃ by over half.", "The gradients are those of the magnetic state, whose order, uneven filling of the orbitals or slight distortion can give a site a gradient or an asymmetry that the structure's symmetry forbids. Where it makes a site's atoms differ, the largest is given. An NQR line leaves out the hyperfine field of that order, which would split it.", "The remaining notes are on the crystal's structure and ground state.", "r²SCAN can choose the wrong magnetic order, or give one to a crystal that really has none."], "caution": "The crystal's structure or ground state is in some doubt; see the notes after the results.", "values": {"sites": {"La": {"Vzz_1e21_V_per_m2": -10.9, "asymmetry": 0.2, "isotope": "139La", "quadrupole_coupling_size_MHz": 54.5, "highest_NQR_line_MHz": 11.6}, "Pd": {"Vzz_1e21_V_per_m2": null}, "In": {"Vzz_1e21_V_per_m2": -10.8, "asymmetry": 0.68, "Vzz_axis": "towards a neighbouring O", "isotope": "115In", "quadrupole_coupling_size_MHz": 201, "highest_NQR_line_MHz": 32.2}, "O1": {"Vzz_1e21_V_per_m2": 7.64, "asymmetry": 0.08, "isotope": "17O", "quadrupole_coupling_size_MHz": 4.73, "highest_NQR_line_MHz": 1.42}, "O2": {"Vzz_1e21_V_per_m2": 10.8, "asymmetry": 0.06, "isotope": "17O", "quadrupole_coupling_size_MHz": 6.66, "highest_NQR_line_MHz": 2.0}, "O3": {"Vzz_1e21_V_per_m2": 10.6, "asymmetry": 0.18, "isotope": "17O", "quadrupole_coupling_size_MHz": 6.56, "highest_NQR_line_MHz": 1.96}}}, "structure": {"cell": {"a": 5.65, "b": 6.06, "c": 9.756, "beta": 125.12}, "sites": [["La", "4e", 0.2324, 0.0683, 0.7511], ["Pd", "2a", 0, 0, 0], ["In", "2d", 0.5, 0, 0.5], ["O", "4e", 0.1397, 0.1851, 0.4418], ["O", "4e", 0.2497, 0.6895, 0.4495], ["O", "4e", 0.35, 0.0374, 0.2411]], "relaxed_in": "r²SCAN", "starting_structure": "a calculated one from the Alexandria database"}, "ground_state": {"method": "r²SCAN", "program": "dft", "energy_above_hull_meV_per_atom": 61, "magnetic_order": "antiferromagnetic"}, "notes_on_the_results": {"notes": ["In 10²¹ V/m², Vzz comes out as −9.87 (asymmetry 0.23) at Pd. That isn't given as a value, since it's what is left of large parts that cancel, on which our codes have disagreed.", "By Löwdin's projections, In's p orbital along the axis of Vzz holds 0.44 electrons, and the two across it 0.42 each on average. These counts move charge from anions to cations, so they compare only between sites with like neighbours, and to about 0.03 electron. In our tests an imbalance of under 0.2 electron followed the gradient poorly.", "The remaining notes are on the crystal's structure and ground state.", "Without a U, the gap in r²SCAN of a compound with moments on an open d shell can be several times too narrow."]}, "run_times": {"this_property": ["r²SCAN single point with electric field gradients (40 atoms, 84 k-points, spin-polarised): 77 s on 16 vCPUs (AMD EPYC).", "r²SCAN single point (40 atoms, 84 k-points, spin-polarised): 87 s on 16 vCPUs (AMD EPYC).", "Together these used 44 vCPU-minutes."]}}